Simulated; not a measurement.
{"formula": "ZrNI", "space_group": "Pmmn", "property": "electric field gradients and quadrupole couplings", "method": {"name": "r²SCAN+rVV10", "program": "dft", "known_error": "In our tests on 74 crystals, 83 quadrupole couplings of various elements lay typically 10% from the measured ones, and within 25% four times in five, though small ones can be far off."}, "notes": ["The gradients are for atoms at rest. Vzz is the tensor's principal value of largest size. A coupling is the size of eQVzz/h, for the isotope's tabulated quadrupole moment Q (Stone, IAEA, INDC(NDS)-0833, 2021).", "Spin–orbit coupling is left out, which can move the gradients at and beside I. In our tests it moved some heavy elements' by next to nothing, and Bi's in Bi₂Se₃ by over half.", "The remaining notes are on the crystal's structure and ground state.", "The gap in r²SCAN+rVV10 is typically 20 to 30% too narrow, by our tests.", "With spin–orbit coupling a gap in r²SCAN+rVV10 is usually too narrow, so it needn't be nearer the real one than the gap without."], "caution": "Some of these results are doubtful; see the notes after them.", "structure": {"origin_choice": 2, "cell": {"a": 3.746, "b": 4.1, "c": 9.475}, "sites": [["Zr", "2a", 0.25, 0.25, 0.0902], ["N", "2b", 0.25, 0.75, 0.0246], ["I", "2b", 0.25, 0.75, 0.6668]], "relaxed_in": "r²SCAN+rVV10", "starting_structure": "a calculated one from the Materials Project"}, "values": {"sites": {"Zr": {"Vzz_1e21_V_per_m2": 11.0, "asymmetry": 0.35, "isotope": "91Zr", "quadrupole_coupling_size_MHz": 46.7, "highest_NQR_line_MHz": 13.7}, "N": {"Vzz_1e21_V_per_m2": 0.55, "asymmetry": 0.85, "isotope": "14N", "quadrupole_coupling_size_MHz": 0.27, "highest_NQR_line_MHz": 0.26}, "I": {"Vzz_1e21_V_per_m2": -16.4, "asymmetry": 0.12, "Vzz_axis": "along b", "isotope": "127I", "quadrupole_coupling_size_MHz": 273, "highest_NQR_line_MHz": 81.5}}}, "ground_state": {"method": "r²SCAN+rVV10", "program": "dft", "energy_above_hull_meV_per_atom": 0, "magnetic_order": "none"}, "notes_on_the_results": {"notes": ["By Löwdin's projections, I's p orbital along the axis of Vzz holds 1.87 electrons, and the two across it 1.72 each on average. These counts move charge from anions to cations, so they compare only between sites with like neighbours, and to about 0.03 electron. In our tests an imbalance of under 0.2 electron followed the gradient poorly.", "Where the asymmetry is near 1, Vzz's sign and axis say little."]}, "run_times": {"this_property": ["r²SCAN+rVV10 single point with electric field gradients (6 atoms, 252 k-points): 8 s on 4 vCPUs (AMD EPYC).", "r²SCAN+rVV10 single point (6 atoms, 252 k-points): 11 s on 4 vCPUs (AMD EPYC).", "Together these used 76 vCPU-seconds."]}}